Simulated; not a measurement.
{"formula": "TiFe2", "space_group": "P6_3/mmc", "property": "electric field gradients and quadrupole couplings", "method": {"name": "r²SCAN", "program": "dft", "known_error": "In our tests on 74 crystals, none a known magnet or with a U, 83 quadrupole couplings lay typically 10% from the measured ones, but small ones can be far off, and in four salts with nearly degenerate d orbitals Fe's Mössbauer splittings were mostly 1.6 to 3 times too large."}, "notes": ["The gradients are for atoms at rest. Vzz is the tensor's principal value of largest size. A site's number counts its element's sites in the structure's order.", "The gradients are those of the magnetic state, whose order, uneven filling of the orbitals or slight distortion can give a site a gradient or an asymmetry that the structure's symmetry forbids. Where it makes a site's atoms differ, the largest is given.", "The remaining notes are on the crystal's structure and ground state.", "A real form can lie above another if it is made at high pressure or temperature. DFT can also misrank two forms, as r²SCAN puts rutile above anatase, and hcp Co above bcc.", "r²SCAN puts the magnetic metals Cr, Fe and Co too low in energy beside many of their compounds, so one that has been made can seem unstable, most of all where that element is among its competing phases.", "r²SCAN can give a metal moments that are too large, or that the real one lacks, and can choose the wrong order."], "caution": "Some of these results are doubtful; see the notes after them.", "values": {"sites": {"Ti": {"Vzz_1e21_V_per_m2": 0.0}, "Fe1": {"Vzz_1e21_V_per_m2": -6.85, "asymmetry": 0.0}, "Fe2": {"Vzz_1e21_V_per_m2": -5.81, "asymmetry": 0.32}}}, "structure": {"cell": {"a": 4.844, "c": 7.852}, "sites": [["Ti", "4f", "1/3", "2/3", 0.0604], ["Fe", "2a", 0, 0, 0], ["Fe", "6h", 0.8311, 0.6622, 0.25]], "relaxed_in": "r²SCAN", "starting_structure": "a measured one from the Crystallography Open Database"}, "ground_state": {"method": "r²SCAN", "program": "dft", "energy_above_hull_meV_per_atom": 7, "magnetic_order": "ferrimagnetic"}, "notes_on_the_results": {"notes": ["At Ti, Vzz is under 0.005 in size, and is counted as zero.", "At Fe1 and Fe2, a coarser mesh of k-points may change the gradient by up to a quarter, or by 0.04 × 10²¹ V/m² where it is small.", "The remaining notes are on the crystal's structure and ground state.", "The crystal lies 7 meV per atom above another structure of this formula, one built by analogy in space group Fd-3m."]}, "run_times": {"this_property": ["r²SCAN single point with electric field gradients, 2 runs (12 atoms, spin-polarised): 18 s (700 k-points) and 31 s (1,352 k-points) on 16 vCPUs (AMD EPYC)."]}}